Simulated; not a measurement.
{"step": "CF2CCHC(CF2)O* → CFCCHC(CF2)O* + F*", "face": "θ-CuAl₂(101)", "about": "Part of a network of reactions for the thermal atomic layer deposition of CuAl2 on itself. The slab was cut from the crystal at rev-vdW-DF2's lattice (a = 6.044, c = 4.870 Å), and is 6.3 Å thick, with its lowest 42% of atoms held and Al and Cu outermost. In rev-vdW-DF2 its surface energy is 20% above that of the lowest face that was tried, (001), at chemical potentials midway between those of the film's equilibria with its two neighbouring solids. In rev-vdW-DF2's tests of this slab with Cl, CO and an adatom, a finer k-mesh than the energies' moved an energy of adsorption by up to 0.03 eV (2.5%), a wider cell (where the site was the same) by 0.01 eV (1.1%), and more held layers by 0.11 eV (10.4%), where the percentages are of those energies' mean size. By rev-vdW-DF2's static energies this ending would take up more Al even at the film's Al-poor limit, so a lone fragment here binds to a face that would probably be partly covered. The film is taken to be this form of the crystal, though it may grow in another, or be amorphous.", "method": "Plane-wave PAW DFT in our DFT code. rev-vdW-DF2 made the structures and vibrations, from starts that learned potentials proposed, and r²SCAN+rVV10, optB88-vdW and RPBE are single points on those structures. optB88-vdW is close kin to rev-vdW-DF2, so their agreement shows little, and RPBE has no dispersion, so it binds large fragments too weakly. A star marks what is adsorbed. Each fragment is alone in its cell on a clean face, where a film that grows is crowded and rough. Energies are electronic, with no zero-point energy unless they say so. The slab is Al64Cu32, with its lowest 40 atoms held, in a cell of 1.88 nm² by 22.5 Å, with a dipole correction. Its k-mesh is 2×2 shifted for structures and 2×2 shifted for energies, which are extrapolated from a Gaussian smearing of 0.2 eV. Each energy had a search for lower electronic states. rev-vdW-DF2's also tested for a magnet, and the other methods have spin only where it found one. Wavenumbers are with the slab held still, so by the reduced mass the stretch of a bond to one of its atoms is too low, by up to about half where that atom is much the lighter. Reactants and products are each at their lowest found, and apart, from runs that aren't among those timed here. Atoms count as bonded within 1.22 times the sum of their covalent radii plus 0.1 Å, and hollows of different stacking aren't told apart.", "search": "The learned potential PET-MAD began 18 scans and 40 guesses with the bonds half made, and refined the lowest, which it also tried at 24 other places. Another learned potential climbed from 32 copies of the lowest tops. DFT tried 4 of the lowest paths, and a lower one may exist. Moves between sites and conformers are taken to be faster than the step. One calculator jumped between all these structures, which is the likely cause of any warning on its trajectory's energy.", "known_errors": ["Against 15 barriers of small molecules on Ru, Rh, Ir and NiAl, derived from measurements (three are those of functionals that match molecular beams, one of them RPBE), the mean absolute error was 0.41 eV (46% of the mean size) in rev-vdW-DF2, 0.50 (55%) in r²SCAN+rVV10, 0.35 (39%) in optB88-vdW and 0.16 (18%) in RPBE. On average rev-vdW-DF2 put the 7 from the gas 0.56 eV (77%) too low, the 5 splittings on the surface 0.29 eV (31%) too low and the 3 recombinations 0.28 eV (22%) too high. In rev-vdW-DF2, 29 differences between them of over 0.2 eV (0.87 on average) were 58% off, and 86% had the right sign. So rev-vdW-DF2 missed our pass mark (0.2 eV and 25%, with differences under 50% off and 85% right in sign). RPBE met it. Trends between faces are barely tested. No measured case had a halogen, a precursor or a large ligand, or was on Mo or a silicide.", "A random 162 steps were searched again on PET-MAD alone, about three times as hard and from another seed. In rev-vdW-DF2 its top was over 0.1 eV lower (about 14% of a typical barrier) in 24, and that much higher in 11. Only 10 of the lower ones were converged saddles that lead to the products, and those were at most 0.5 eV lower.", "As a test of the program alone, VASP made r²SCAN+rVV10 single points on the same structures for 1099 steps of smaller fragments without spin. Its barriers differed from our DFT code's by a mean 0.004 eV (0.6% of their mean size), and by at most 0.03."], "outcome": "The top is a saddle that was converged on DFT's forces, with a negative curvature along its mode. DFT relaxations from its two sides gave the structures before and after it. Those could stop at 0.05 eV/Å, so either may be a shelf and no true minimum.", "top_above_the_reactants_eV": {"rev-vdW-DF2": 0.41, "r²SCAN+rVV10": 0.45, "optB88-vdW": 0.4, "RPBE": 0.66, "range": "0.26 eV, 54% of their mean size (0.05 eV without RPBE)"}, "reaction_energy_eV": {"rev-vdW-DF2": -1.52, "r²SCAN+rVV10": -1.67, "optB88-vdW": -1.62, "RPBE": -1.15, "range": "0.52 eV, 35% of their mean size (0.15 eV without RPBE)", "signs": "agree"}, "rates": {"about": "By transition-state theory, at kT/h over the highest in free energy of the top and the two sides, with no tunnelling, diffusion or count of equivalent paths. Where two fragments meet, a constant is per site, and is to be multiplied by both coverages. The adsorbate's atoms vibrate harmonically on a rigid slab, with imaginary modes and those under 50 cm⁻¹ raised to that, which understates the entropy of what is loosely bound.", "°C": [200, 300, 400], "forward": {"rev-vdW-DF2_zero_point_change_to_the_top_eV": -0.06, "rev-vdW-DF2_prefactor_over_the_top_at_300_°C_per_s": "7.4e+11", "log10_rate_constant_per_s": {"rev-vdW-DF2": [8.1, 8.8, 9.3], "r²SCAN+rVV10": [7.7, 8.4, 9.0], "optB88-vdW": [8.2, 8.9, 9.3], "RPBE": [5.4, 6.6, 7.4], "range": [2.8, 2.3, 1.9], "range_without_RPBE": [0.5, 0.5, 0.3]}}, "backward": {"rev-vdW-DF2_zero_point_change_to_the_top_eV": 0.0, "rev-vdW-DF2_prefactor_over_the_top_at_300_°C_per_s": "1.2e+12", "log10_rate_constant_per_s": {"rev-vdW-DF2": [-8.5, -4.9, -2.4], "r²SCAN+rVV10": [-10.6, -6.6, -3.8], "optB88-vdW": [-9.5, -5.7, -3.0], "RPBE": [-7.3, -3.9, -1.5], "range": [3.3, 2.7, 2.3], "range_without_RPBE": [2.1, 1.7, 1.4]}}}, "in_rev-vdW-DF2": {"apart": {"CF2CCHC(CF2)O*": "O to 2 Al; C to 1 Al (×2)", "F*": "F to 1 Al", "CFCCHC(CF2)O*": "O to 2 Al; C to 1 Al and 1 Cu (×2); C to 1 Al"}, "along_the_path": {"before": {"eV_against_the_top_on_the_structures_mesh": -0.12, "parting_C6–F7_Å": 1.36, "bonded": "O to 2 Al; C to 1 Al and 1 Cu; C to 1 Cu; C to 1 Al"}, "top": {"eV_against_the_top_on_the_structures_mesh": 0.0, "parting_C6–F7_Å": 1.62, "bonded": "O to 2 Al; C to 1 Al and 1 Cu; C to 1 Cu; F to 1 Al; C to 1 Al"}, "after": {"eV_against_the_top_on_the_structures_mesh": -1.72, "parting_C6–F7_Å": 3.13, "bonded": "O to 2 Al; C to 1 Al and 1 Cu (×2); F to 2 Al; C to 1 Al"}}, "at_the_top": {"bonds_to_the_slab_Å": {"O1–Al(s)": [1.92, 2.0], "C5–Al(s)": [1.97], "C5–Cu(s)": [2.34], "C6–Cu(s)": [1.96], "F7–Al(s)": [1.94], "C9–Al(s)": [2.16]}, "own_bonds_Å": {"O1–C2": 1.36, "C2–C3": 1.39, "C3–C5": 1.42, "C5–C6": 1.4, "C6–F7": 1.62, "C6–F8": 1.34, "C2–C9": 1.48, "C9–F10": 1.38, "C9–F11": 1.39}, "bader_charge_e": -2.85, "bader_charges_e": {"O1": -1.43, "C2": 0.5, "C3": -0.01, "C5": -0.64, "C6": 0.67, "F7": -0.71, "F8": -0.63, "C9": 0.61, "F10": -0.63, "F11": -0.64}, "work_function_eV": {"clean": 4.58, "with_it": 4.79}, "d_band_centre_of_the_bonded_atoms_when_clean_eV": -3.3, "largest_move_of_a_slab_atom_Å": 0.46, "wavenumbers_cm-1": "110i 74 116 121 148 165 170 177 205 222 260 285 317 348 418 432 502 537 580 591 697 716 810 856 955 983 1014 1141 1187 1251 1387 1436 3088", "structure_Å": "O1 0.00 0.00 0.97; C2 0.37 1.04 1.77; C3 -0.64 1.93 2.11; H4 -0.41 2.80 2.74; C5 -1.91 1.71 1.51; C6 -2.98 2.63 1.54; F7 -4.37 1.83 1.37; F8 -3.24 3.40 2.60; C9 1.81 1.33 1.92; F10 2.02 2.26 2.92; F11 2.53 0.19 2.29; Al(s) 0.53 -1.45 -0.30; Al(s) -1.71 0.30 0.15; Cu(s) -2.42 3.15 -0.27; Al(s) -4.62 1.60 -0.54; Al(s) 2.49 2.22 0.07"}}, "notes": ["Whatever has over nine atoms other than H is in a wider cell than the rest. Each energy is taken against its own cell's clean slab."], "doubts": ["Some of these results are doubtful; see the notes after them."], "notes_on_the_results": {"doubts": ["CFCCHC(CF2)O* moves an atom of the slab by 0.89 Å, so it doesn't simply lie on the face as that was cut."]}, "run_times": ["a search for a fragment's poses with the learned potential PET-MAD (107 atoms): 859 s on 16 vCPUs (AMD EPYC).", "a search for a step's saddles with the learned potential PET-MAD (107 atoms): 1,578 s on 16 vCPUs (Intel Xeon).", "rev-vdW-DF2 search for a saddle and its ends in our DFT code, with the learned potential PET-MAD choosing the steps, 2 runs (107 atoms): 972 to 1,446 s each on 16 vCPUs (AMD EPYC, Intel Xeon).", "rev-vdW-DF2 relaxation of a slab in our DFT code (96 atoms): 142 s on 16 vCPUs (Intel Xeon).", "rev-vdW-DF2 single point on a slab in our DFT code, with a search for lower electronic states, 3 runs (96 to 107 atoms): 22 to 506 s each on 16 vCPUs (AMD EPYC, Intel Xeon).", "r²SCAN+rVV10 single point on a slab in our DFT code, with a search for lower electronic states, 2 runs (96 to 107 atoms): 81 to 165 s each on 16 vCPUs (AMD EPYC, Intel Xeon).", "optB88-vdW single point on a slab in our DFT code, with a search for lower electronic states, 2 runs (96 to 107 atoms): 54 to 64 s each on 16 vCPUs (AMD EPYC, Intel Xeon).", "RPBE single point on a slab in our DFT code, with a search for lower electronic states, 2 runs (96 to 107 atoms): 20 to 37 s each on 16 vCPUs (AMD EPYC).", "searches for saddles and their ends with a learned potential, and not DFT (107 atoms): 38 s on one shared H100.", "rev-vdW-DF2 force constants of an adsorbate by finite differences in our DFT code, 2 runs (107 atoms): 1,169 to 1,304 s each on 16 vCPUs (Intel Xeon)."]}